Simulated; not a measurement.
{"formula": "Bi2In4S9", "space_group": "P-3c1", "property": "point defect", "of": {"defect": "Mg on In's site", "site": ["In", "4d", "1/3", "2/3", 0.3154]}, "method": {"name": "r²SCAN supercell at one k-point, searched from several starting structures in PBEsol, corrected for its size, and set against HSE06's band edges", "program": "VASP 6.6.1, with our DFT code for the band edges and the permittivity, and pydefect 0.10.1 for the correction", "known_error": "Twenty-four acceptors' levels were 0.26 eV from measured ones on average, and mostly too deep; formation energies were 0.5 eV off for Schottky and Frenkel pairs, nearly all in halides, and a like calculation of neutral oxygen vacancies was 0.8 eV off."}, "notes": ["Charges from +1 to −1 were calculated, in a supercell of 90 atoms whose images lie 11.7 Å apart. There, at one mean-value k-point, away from Γ, VASP relaxed eleven defect structures with PBEsol, and then, with r²SCAN, the best at each charge that the defect held. A relaxation stops, often at its first step in the second functional, once it is predicted to gain under 4 meV more in the first or 8 meV in the second, and that gain is counted. One that runs out of steps may have up to 50 meV left. The size correction (after Kumagai and Oba) uses a static permittivity of 25 to 29 by axis. Of two sites it is on the one that is lowest at a charge of −1, by 0.12 eV in PBEsol. Its other charges were started only there, and on another site its levels may differ.", "This Mg has no valence electron left to give once the defect's charge is −1, so at +1 the further holes are on the host's atoms. Only the nearest neighbours are listed, so longer bonds may be left out.", "The remaining notes are on the crystal's structure and ground state.", "Without spin–orbit coupling, the gap in r²SCAN of a compound of Pb, Bi or Po can be far wider than the real one, as it is in PbTe and Bi₂Te₃.", "With spin–orbit coupling a gap in r²SCAN is usually too narrow, so it needn't be nearer the real one than the gap without."], "caution": "Some of these results are doubtful; see the notes after them.", "structure": {"cell": {"a": 6.765, "c": 18.208}, "sites": [["Bi", "4c", 0, 0, 0.146], ["In", "4d", "1/3", "2/3", 0.0199], ["In", "4d", "1/3", "2/3", 0.3154], ["S", "6f", 0.32, 0, 0.25], ["S", "12g", 0.0343, 0.3829, 0.919]], "relaxed_in": "r²SCAN", "starting_structure": "a calculated one from the Alexandria database"}, "values": {"host_band_gap_eV": 1.95, "stable_charges": [1, -1], "further_charges_may_be_stable": true, "transition_levels": [{"charges": "+1/-1", "above_valence_band_eV": 0.12, "below_conduction_band_eV": 1.83}], "formation_energy_with_fermi_level_at_valence_band_top_eV": {"+1": 0.83, "-1": 1.08}, "formation_energy_with_fermi_level_in_mid_gap_eV": 0.11, "growth_for_these_energies": {"favours_the_defect": "most", "chemical_potentials_from_elements_at_0_K_eV": {"Mg": -3.49, "In": -1.92}, "in_equilibrium_with": ["the phases into which the crystal would decompose, in its place", "elemental S", "solid In₂S₃ from the Materials Project", "solid MgIn₂S₄ from the Materials Project"]}}, "ground_state": {"method": "r²SCAN", "program": "our DFT code", "energy_above_hull_meV_per_atom": 54, "magnetic_order": "none"}, "notes_on_the_results": {"notes": ["Aligned by the mean electrostatic potential, HSE06's valence-band top lies 0.26 eV below r²SCAN's, and its conduction-band bottom 0.10 eV above r²SCAN's, whose gap is 1.59 eV with the supercell's settings. These values leave out spin–orbit coupling, which narrows the ground state's gap by 0.22 eV. Unless it is said below, a deep level stays put while those edges move, so its depth changes by that edge's shift.", "The level (+1/−1) is where those two charges cross, but the charge 0 may be stable between them, since the search for a trapped hole found only one that has at most a quarter of its orbital on any one atom, and whose depth this method can't give. The charge of +1 may not be stable at all, since the state at a charge of 0 may lie lower.", "At a charge of −1, it has 6 S at 2.58 to 2.70 Å, where In had 6 S at 2.59 to 2.73 Å. At a charge of +1, it has 6 S at 2.47 to 2.69 Å, where In had 6 S at 2.59 to 2.73 Å, and lies 0.5 Å off the site, and one S atom has moved 1.3 Å off its site, and two S have formed a bond of 2.08 Å.", "These energies put the crystal 54 meV per atom above its competing phases of other formulas, so it is taken as level with them, which narrows the chemical potentials' range or fixes them.", "These further numbers aren't settled. A state at a charge of 0 isn't counted, since a carrier might trap itself more deeply. If it is counted, then by r²SCAN's own states, at +1, 0 and −1, (0/−1) lies 0.04 eV inside the valence band. A carrier in a wide orbital is counted from its band edge there, and moves with it from r²SCAN to HSE06. The energy of a hole in a wide orbital depends on the cell. At its one k-point, the perfect crystal's highest filled level lies 0.13 eV below the valence-band top. At a charge of 0 the search for a trapped hole found one that is bound by 0.08 eV, but only 12% of it lies on its leading atom. The distortion that traps the hole costs 0.18 eV, so that its light would peak at 1.69 eV.", "With the Fermi level less than 0.87 eV below the conduction-band bottom its energy is below zero, so it would form until it had pushed the Fermi level back. No growth is in equilibrium with so unstable a crystal. Its own atoms' chemical potentials are on average 0.05 eV higher than those that are used, and one element's may be many times that, which would shift the formation energies, but not the levels.", "The remaining notes are on the crystal's structure and ground state.", "Another structure of this formula, a measured one (COD 2107395) in space group P2_1/m, lies 48 meV per atom below the crystal.", "The ground state's band edges weren't searched for again with spin–orbit coupling, so its gap with that may be too wide."]}, "run_times": {"this_property": ["Our DFT code, r²SCAN single point (30 atoms, 36 k-points): 20 s on 4 vCPUs (AMD EPYC).", "Our DFT code, HSE06 single point with band energies (30 atoms, 36 k-points, bands at 2 k-points): 3.6 min on 32 vCPUs (AMD EPYC).", "Our DFT code, r²SCAN single point with band energies (30 atoms, 36 k-points, bands at 4 k-points): 18 s on 16 vCPUs (AMD EPYC).", "Our DFT code, r²SCAN DFPT Γ-point phonons, permittivity and Born charges with their ground state (30 atoms, 36 k-points, further k-points of its own for the field's response): 2.3 min on 16 vCPUs (AMD EPYC).", "pydefect, finite-size charge corrections, 17 runs: 2 to 6 s each on 4 vCPUs (AMD EPYC), summing to 49 s.", "Its runs, timed or not, include those on the perfect crystal, and any on an element, but not those behind its hull of competing phases."]}}